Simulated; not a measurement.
{"property": "hyperfine couplings of a paramagnetic defect, as ESR and ENDOR would see them", "host": "bulk hexagonal BN", "formula": "BN", "defect": "Si on a site of B next to Si on a site of B", "symbol": "Si_B–Si_B", "charge": 1, "spin_S": "1/2", "method": "Every coupling is calculated by DFT, and not measured, in the plane-wave PAW program VASP 6.6.1 (a patched build), with the tensors as in Szász, Hornos, Marsman and Gali (Phys. Rev. B 88, 075202). Each is under its method's name: the screened hybrid HSE06; DD-PBE0, an unscreened hybrid with a share of 1/ε∞ = 0.262 of exact exchange (with ε∞ from r²SCAN in our DFT code); the meta-GGA r²SCAN; or the GGA PBEsol. With less exact exchange a trapped carrier tends to spread further. The cell has 168 sites, on the measured lattice (Wyckoff, Crystal Structures, volume 1, 1963), with the Γ point alone, a cutoff of 400 eV and the PAW files B, N and Si_GW. The starting structure and the spin came from an earlier search over sites, shapes and spins, in r²SCAN and HSE06 in our DFT code. HSE06 relaxed it at that spin, aiming at forces under 0.05 eV/Å. Each method was then made self-consistent at that one structure and spin, from HSE06's orbitals. The contact term includes VASP's perturbative term for the core's polarisation at B and N, which VASP finds with a GGA's potential in every method. It leaves out the frozen core's polarisation at Si. The calculation is scalar-relativistic, with no spin–orbit coupling, and so has no g shift and no orbital term. It has no vibrations either. Nuclear spins, moments and abundances are from EasySpin's table, after Stone (IAEA INDC(NDS)-0658 and 0650).", "lab_check": "For nuclei other than transition-metal guests' own, the method passed its check against 73 measured couplings of 45 centres: HSE06's median error in a coupling's size was 7%, with 65 within 30%. DD-PBE0's was 7%, r²SCAN's 10% and PBEsol's 19%. HSE06's median error in 16 measured quadrupole couplings' sizes was 8%, and 58 of 71 centres had the point group of their source's model. Signs weren't checked, and many of the measured values were read from abstracts or from others' tables. Another 8 measured centres have no finished calculation.", "known_error": "In tests in HSE06 on a few centres, the largest coupling of the atom with the most spin changed by up to 7% in a cell twice as large (5 centres, in SiC, AlN, Si₃N₄ and HfO₂), by up to 3% with a higher cutoff and finer grids (9 centres), and by under 1% when relaxed further (10). In the first two of those tests, weaker couplings changed by up to 11% and 6%. All of those were at the Γ point. For five more centres in smaller cells of InGaZnO₄, In₂O₃ and ZnO, three of them at a mean-value point, the higher cutoff and finer grids changed none by over 4%. In narrower gaps the spin reaches further, and the errors are larger: for Se⁺ in Si, in PBEsol, 512 sites on a mesh changed the nearest Si's coupling by about 20%, and a weaker one by over a factor of two. Each PAW file was tested on a few small radicals or free ions, against all-electron X2C in PySCF in the same functional, with the coupling's operator by our own code. Each isotope below has VASP's error in a for the worst test with s-like spin, and for the worst with pure p or d spin, whose a comes from polarisation alone, where there was such a test. Those errors are percentages of the all-electron HSE06 value, and a positive one lies on the side away from zero. With p or d spin, much of r²SCAN's and PBEsol's difference from HSE06 in a is this error in the core's treatment, so b and the atoms' spins compare the functionals more fairly. The field gradients weren't tested in that way. Quadrupole couplings of B, Zn, Ga, Ge and In may be somewhat off. Searching 61 defects again, with three times the random moves, found a lower state at 7 of their 183 stable charges (4%).", "definitions": "Couplings are for H = S·A·I, with the state's whole spin S, and include the sign of the isotope's magnetic moment. The isotropic part a is the contact term. The axial part b is half of the dipolar principal value of largest size, so an axial tensor has a + 2b along its axis and a − b across it. At g = 2, 28.0 MHz splits a line by 1 mT. Vzz is the electric field gradient's principal value of largest size, and η is |Vxx − Vyy|/|Vzz|. In the methods other than HSE06, b and Vzz are from the principal values whose axes lie nearest to HSE06's. An atom's spin is the net spin, in electrons, of all the space that is nearer to it than to any other atom, so a vacancy's is shared among its neighbours. The parts by angular momentum are those within its PAW sphere, which misses much of a diffuse orbital and can take in some of a neighbour's. Places are in Å from the defect's middle. They and the axes are in the Cartesian frame of the primitive cell below. A small v is a vacancy.", "structure_in_HSE06": {"in_words": "One Si lies 0.48 Å from a 3-fold site of B, with 3 N at 1.69 to 1.71 Å. One Si lies 0.98 Å from a 3-fold site of B, with 4 N at 1.65 to 1.93 Å. Those two atoms are 2.81 Å apart.", "atoms_as_element_x_y_z_spin": ["Si 0.59 1.05 -0.72 0.60", "Si -0.59 -1.05 0.72 0.00", "N -0.68 0.55 0.31 0.08", "N -1.96 -1.83 0.17 0.00", "N 0.80 -1.81 0.14 0.00", "N 0.67 2.72 -0.43 0.06", "N 2.04 0.34 -0.18 0.06", "N -0.56 -1.06 2.64 0.00"]}, "spin_on_all_atoms_by_element": {"HSE06": {"B": 0.09, "N": 0.31, "Si": 0.6}, "DD-PBE0": {"B": 0.09, "N": 0.31, "Si": 0.6}, "r²SCAN": {"B": 0.09, "N": 0.31, "Si": 0.6}, "PBEsol": {"B": 0.12, "N": 0.31, "Si": 0.57}}, "isotopes": {"²⁹Si": {"I": "1/2", "γ/2π_MHz/T": -8.465, "natural_abundance_percent": 4.6832, "tests_on_radicals": {"with s-like spin": {"all_electron_a_in_HSE06_MHz": -416, "VASP's_error_percent": {"HSE06": 1, "r²SCAN": -5, "PBEsol": 2}}, "with pure p spin": {"all_electron_a_in_HSE06_MHz": -145, "VASP's_error_percent": {"HSE06": 3, "r²SCAN": -15, "PBEsol": 8}}, "VASP's_error_in_b_in_HSE06_percent": -1}}, "¹⁴N": {"I": "1", "γ/2π_MHz/T": 3.078, "Q_barn": 0.02044, "natural_abundance_percent": 99.632, "tests_on_radicals": {"with s-like spin": {"all_electron_a_in_HSE06_MHz": 127, "VASP's_error_percent": {"HSE06": 2, "r²SCAN": 13, "PBEsol": 5}}, "with pure p spin": {"all_electron_a_in_HSE06_MHz": 26.2, "VASP's_error_percent": {"HSE06": 6, "r²SCAN": 67, "PBEsol": 22}}, "VASP's_error_in_b_in_HSE06_percent": 3}}, "¹¹B": {"I": "3/2", "γ/2π_MHz/T": 13.663, "Q_barn": 0.04059, "natural_abundance_percent": 80.1, "tests_on_radicals": {"with s-like spin": {"all_electron_a_in_HSE06_MHz": 375, "VASP's_error_percent": {"HSE06": 1, "r²SCAN": 2, "PBEsol": 4}}, "with pure p spin": {"all_electron_a_in_HSE06_MHz": -22.0, "VASP's_error_percent": {"HSE06": 99, "r²SCAN": -81, "PBEsol": 5}}, "VASP's_error_in_b_in_HSE06_percent": 2}}}, "about_the_shells": "No symmetry was imposed on the runs. The approximate point group has those of the crystal's operations that keep the nearby atoms within 0.07 Å (0.2 Å in a flexible network, if its bonds match), and the main spins and their couplings within 15%, in HSE06 or on a mesh if one was run. Spins and tensors are averaged over it, since the supercell and its k-point often have less symmetry than the defect. Where they split like nuclei by more than that, the group found is too low. A shell is the nuclei of one element that lie about as far from the defect's middle and whose principal values match within about 5% of the largest, by symmetry or by chance. Its values are their mean, and its place, neighbours and axis are those of one of them. Only the defect's own atoms, those with the most spin and the most strongly coupled are given, and none that lies nearly as close to the defect's image in the next cell. The values are for one frozen structure, whose spin can be gathered on fewer atoms than ESR finds. A real centre that hops or tunnels between like distortions shows their average, and one on another of the host's sites may differ.", "approximate_point_group": "C1", "shells": [{"nucleus": "²⁹Si", "count": 1, "role": "the defect's own and the one with the most spin in HSE06", "place_Å": "0.59 1.05 -0.72", "neighbours": "3 N at 1.69 to 1.71 Å", "spin_on_each_atom": {"HSE06": 0.597, "DD-PBE0": 0.597, "r²SCAN": 0.596, "PBEsol": 0.563}, "spin_in_its_sphere_in_HSE06": {"s": 0.096, "p": 0.177, "d": 0.013}, "isotropic_a_MHz": {"HSE06": -870, "DD-PBE0": -872, "r²SCAN": -895, "PBEsol": -822}, "axial_b_MHz": {"HSE06": -61.8, "DD-PBE0": -62.0, "r²SCAN": -61.2, "PBEsol": -57.0}, "principal_values_in_HSE06_MHz": [-994, -809, -808], "axis_of_b_in_HSE06": "0.22 0.26 0.94"}, {"nucleus": "²⁹Si", "count": 1, "role": "the defect's own", "place_Å": "-0.59 -1.05 0.72", "from_the_nearest_atom_with_the_most_spin_Å": 2.81, "neighbours": "4 N at 1.65 to 1.93 Å", "spin_on_each_atom": {"HSE06": 0.005, "DD-PBE0": 0.005, "r²SCAN": 0.005, "PBEsol": 0.006}, "spin_in_its_sphere_in_HSE06": {"p": 0.001, "d": 0.001}, "isotropic_a_MHz": {"HSE06": 2.72, "DD-PBE0": 2.78, "r²SCAN": 2.23, "PBEsol": 2.06}, "axial_b_MHz": {"HSE06": -0.74, "DD-PBE0": -0.74, "r²SCAN": -0.8, "PBEsol": -0.88}, "principal_values_in_HSE06_MHz": [3.84, 3.09, 1.23], "axis_of_b_in_HSE06": "-0.44 0.22 0.87"}, {"nucleus": "¹⁴N", "count": 1, "place_Å": "-0.68 0.55 0.31", "from_the_nearest_atom_with_the_most_spin_Å": 1.71, "neighbours": "1 B at 1.43 Å and 2 Si at 1.65 to 1.71 Å", "spin_on_each_atom": {"HSE06": 0.077, "DD-PBE0": 0.077, "r²SCAN": 0.077, "PBEsol": 0.076}, "spin_in_its_sphere_in_HSE06": {"s": 0.007, "p": 0.047}, "isotropic_a_MHz": {"HSE06": 20.2, "DD-PBE0": 20.3, "r²SCAN": 22.5, "PBEsol": 19.7}, "core's_part_of_a_in_HSE06_MHz": -3.53, "axial_b_MHz": {"HSE06": 4.03, "DD-PBE0": 4.05, "r²SCAN": 4.19, "PBEsol": 3.79}, "principal_values_in_HSE06_MHz": [28.3, 16.4, 16.0], "axis_of_b_in_HSE06": "-0.27 0.12 0.96", "quadrupole_coupling_eQVzz/h_MHz": {"HSE06": -1.82, "DD-PBE0": -1.82, "r²SCAN": -1.8, "PBEsol": -1.72}, "η_in_HSE06": 0.22}, {"nucleus": "¹⁴N", "count": 1, "place_Å": "0.67 2.72 -0.43", "from_the_nearest_atom_with_the_most_spin_Å": 1.69, "neighbours": "2 B at 1.43 Å and 1 Si at 1.69 Å", "spin_on_each_atom": {"HSE06": 0.057, "DD-PBE0": 0.058, "r²SCAN": 0.057, "PBEsol": 0.058}, "spin_in_its_sphere_in_HSE06": {"s": 0.007, "p": 0.037}, "isotropic_a_MHz": {"HSE06": 20.0, "DD-PBE0": 20.1, "r²SCAN": 21.8, "PBEsol": 19.0}, "core's_part_of_a_in_HSE06_MHz": -2.64, "axial_b_MHz": {"HSE06": 3.17, "DD-PBE0": 3.18, "r²SCAN": 3.23, "PBEsol": 3.05}, "principal_values_in_HSE06_MHz": [26.3, 17.0, 16.7], "axis_of_b_in_HSE06": "0.11 0.65 0.75", "quadrupole_coupling_eQVzz/h_MHz": {"HSE06": -1.16, "DD-PBE0": -1.17, "r²SCAN": -1.18, "PBEsol": -1.09}, "η_in_HSE06": 0.04}, {"nucleus": "¹⁴N", "count": 1, "place_Å": "2.04 0.34 -0.18", "from_the_nearest_atom_with_the_most_spin_Å": 1.7, "neighbours": "2 B at 1.43 to 1.44 Å and 1 Si at 1.70 Å", "spin_on_each_atom": {"HSE06": 0.058, "DD-PBE0": 0.058, "r²SCAN": 0.057, "PBEsol": 0.057}, "spin_in_its_sphere_in_HSE06": {"s": 0.007, "p": 0.036}, "isotropic_a_MHz": {"HSE06": 18.9, "DD-PBE0": 19.0, "r²SCAN": 20.8, "PBEsol": 18.0}, "core's_part_of_a_in_HSE06_MHz": -2.59, "axial_b_MHz": {"HSE06": 3.14, "DD-PBE0": 3.16, "r²SCAN": 3.22, "PBEsol": 2.92}, "principal_values_in_HSE06_MHz": [25.2, 15.9, 15.6], "axis_of_b_in_HSE06": "0.57 -0.11 0.81", "quadrupole_coupling_eQVzz/h_MHz": {"HSE06": -1.25, "DD-PBE0": -1.26, "r²SCAN": -1.26, "PBEsol": -1.18}, "η_in_HSE06": 0.25}, {"nucleus": "¹⁴N", "count": 1, "place_Å": "0.70 1.12 -3.79", "from_the_nearest_atom_with_the_most_spin_Å": 3.07, "neighbours": "3 B at 1.45 Å", "spin_on_each_atom": {"HSE06": 0.07, "DD-PBE0": 0.07, "r²SCAN": 0.07, "PBEsol": 0.068}, "spin_in_its_sphere_in_HSE06": {"s": 0.005, "p": 0.036}, "isotropic_a_MHz": {"HSE06": 12.9, "DD-PBE0": 12.9, "r²SCAN": 15.0, "PBEsol": 12.1}, "core's_part_of_a_in_HSE06_MHz": -2.7, "axial_b_MHz": {"HSE06": 3.1, "DD-PBE0": 3.12, "r²SCAN": 3.27, "PBEsol": 2.92}, "principal_values_in_HSE06_MHz": [19.1, 9.79, 9.75], "axis_of_b_in_HSE06": "-0.08 -0.07 0.99", "quadrupole_coupling_eQVzz/h_MHz": {"HSE06": -0.04, "DD-PBE0": -0.05, "r²SCAN": 0.01, "PBEsol": 0.23}}, {"nucleus": "¹¹B", "count": 1, "place_Å": "-0.60 3.37 -0.31", "from_the_nearest_atom_with_the_most_spin_Å": 2.63, "neighbours": "3 N at 1.43 to 1.46 Å", "spin_on_each_atom": {"HSE06": 0.005, "DD-PBE0": 0.005, "r²SCAN": 0.005, "PBEsol": 0.007}, "spin_in_its_sphere_in_HSE06": {"p": 0.002}, "isotropic_a_MHz": {"HSE06": -1.58, "DD-PBE0": -1.59, "r²SCAN": -1.45, "PBEsol": -1.32}, "core's_part_of_a_in_HSE06_MHz": -0.4, "axial_b_MHz": {"HSE06": 0.58, "DD-PBE0": 0.58, "r²SCAN": 0.57, "PBEsol": 0.53}, "principal_values_in_HSE06_MHz": [-2.72, -1.6, -0.43], "quadrupole_coupling_eQVzz/h_MHz": {"HSE06": 3.68, "DD-PBE0": 3.7, "r²SCAN": 3.71, "PBEsol": 3.4}, "η_in_HSE06": 0.06}, {"nucleus": "¹⁴N", "count": 1, "place_Å": "-0.55 -1.05 -3.64", "from_the_nearest_atom_with_the_most_spin_Å": 3.77, "neighbours": "3 B at 1.44 to 1.45 Å", "spin_on_each_atom": {"HSE06": 0.01, "DD-PBE0": 0.01, "r²SCAN": 0.011, "PBEsol": 0.01}, "spin_in_its_sphere_in_HSE06": {"s": 0.001, "p": 0.003}, "isotropic_a_MHz": {"HSE06": 1.93, "DD-PBE0": 1.94, "r²SCAN": 2.23, "PBEsol": 2.09}, "core's_part_of_a_in_HSE06_MHz": -0.22, "axial_b_MHz": {"HSE06": 0.39, "DD-PBE0": 0.39, "r²SCAN": 0.45, "PBEsol": 0.36}, "principal_values_in_HSE06_MHz": [2.71, 1.57, 1.52], "axis_of_b_in_HSE06": "0.22 0.53 0.82", "quadrupole_coupling_eQVzz/h_MHz": {"HSE06": -0.06, "DD-PBE0": -0.07, "r²SCAN": -0.06, "PBEsol": 0.21}}], "agreement_between_methods": {"about": "Each is against HSE06. The overlap is 1 − Σ|s − s′|/Σ(|s| + |s′|) over all atoms, and is 1 where their spins are the same. The counts and the mean are over the shells above that have a principal value of 5 MHz or more in HSE06, and the mean is of the changes' sizes, in the principal value whose axis lies nearest to that of HSE06's largest. DD-PBE0 has nearly HSE06's share of exact exchange in this host, so their agreement is little test.", "DD-PBE0": {"overlap_of_the_atoms'_spins": 1.0, "shells_with_the_same_sign_of_a": "5 of 5", "same_strongest_shell": true, "mean_change_in_the_largest_principal_value_percent": 0}, "r²SCAN": {"overlap_of_the_atoms'_spins": 0.99, "shells_with_the_same_sign_of_a": "5 of 5", "same_strongest_shell": true, "mean_change_in_the_largest_principal_value_percent": 8}, "PBEsol": {"overlap_of_the_atoms'_spins": 0.96, "shells_with_the_same_sign_of_a": "5 of 5", "same_strongest_shell": true, "mean_change_in_the_largest_principal_value_percent": 5}}, "host_crystal": {"space_group": "P6_3/mmc", "primitive_cell_Å": ["2.5040 0.0000 0.0000", "-1.2520 2.1685 0.0000", "0.0000 0.0000 6.6610"], "supercell_matrix": [[-2, 3, -1], [-2, 3, 1], [5, 3, -1]], "nearest_image_Å": 12.8}, "run_times": ["a rough start in PBEsol or PBEsol+U, an HSE06 relaxation, and the couplings in HSE06 and then in the three other methods, in VASP (168 atoms): 1,322 s on 16 vCPUs (AMD EPYC)."]}